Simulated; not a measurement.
{"formula": "SrLaSn6", "space_group": "P4/mmm", "property": "orbital make-up of the electronic states", "method": {"name": "r²SCAN, with Löwdin's projections of the states", "program": "our DFT code", "known_error": "In our tests on 61 crystals, our DFT code and VASP agreed within 0.05 eV on a centre and 1 point on a share nine times in ten, but another choice of orbitals often changes a share by 10 to 60% of itself, and typically moves a centre by 0.1 eV, or by 0.3 for an early metal's d and 0.7 for a metal's p."}, "notes": ["Our DFT code projects the states on free atoms' orbitals, made orthogonal by Löwdin's method, and our own script averages over energy, so counts and shares are approximate.", "A shell's centre is the mean energy of the middle 80% of its filled states, over all its element's atoms, and its marks are the means around their 10% and 90% points. Its count includes its share of the bonds, so a formally empty shell has one too.", "Energies are from the Fermi level, and states are counted down to −12 eV, or −17 for La 5d, Sn 5s and Sn 5p. A shell may have gaps between its marks, so its centre is a mean and needn't be a level. Weight in a distant band can pull a mark far out, and the centre too.", "Densities of states are of both spins, and are converged to about 5%, except beside narrow peaks and in dips. Those at the Fermi level are averaged over about 0.1 eV, so beside a steep edge they take in its tail.", "The rest of the states lies in shells that aren't named, such as most elements' outer s, or in no orbital, as between the atoms. Most metals' empty p shells aren't projected on, so their neighbours' counts and shares take in part of that weight.", "The empty d shell of Sr is projected on for the shares, and not for the counts.", "The d shells of Sr and La are wide enough to take in part of the neighbours' states, so their weight in the filled states and at the Fermi level can be too high.", "The f shell of La is empty in the free atom, so its count is mixed in from other states, and its weight in the filled states and at the Fermi level depends much on the projection.", "These states are calculated without spin–orbit coupling, which would split Sn 5p.", "The remaining notes are on the crystal's structure and ground state.", "r²SCAN puts grey tin, the reference for Sn, about 0.1 eV per atom too far below white tin, the metal (against the real difference in Mehl et al., arXiv:2010.07168). So a metal's formation energy can be about 0.1 eV too high for each Sn atom, as our fit to measured intermetallics also finds, with a wide scatter. That changes its energy above the hull only where elemental Sn is a competing phase."], "structure": {"cell": {"a": 4.804, "c": 9.7}, "sites": [["Sr", "1a", 0, 0, 0], ["La", "1b", 0, 0, 0.5], ["Sn", "1c", 0.5, 0.5, 0], ["Sn", "1d", 0.5, 0.5, 0.5], ["Sn", "4i", 0, 0.5, 0.2507]], "relaxed_in": "r²SCAN", "starting_structure": "a calculated one from the Alexandria database"}, "values": {"filled_shells": {"La 5d": {"electrons_per_atom": 2.4, "centre_eV": -2.9, "lower_mark_eV": -7.5, "upper_mark_eV": -0.7}, "La 4f": {"electrons_per_atom": 0.2, "centre_eV": -1.3, "lower_mark_eV": -4.6, "upper_mark_eV": -0.1}, "Sn 5s": {"electrons_per_atom": 1.6, "centre_eV": -7.02, "lower_mark_eV": -9.4, "upper_mark_eV": -2.8}, "Sn 5p": {"electrons_per_atom": 2.5, "centre_eV": -2.69, "lower_mark_eV": -7.1, "upper_mark_eV": -0.7}}, "states_at_the_fermi_level_per_eV_per_atom": 0.49, "mean_states_per_eV_per_atom_in_ranges_from_the_fermi_level": {"−1.5 to 0 eV": 0.46, "−0.3 to 0 eV": 0.38, "0 to 0.3 eV": 0.63, "0 to 1.5 eV": 0.6}, "shares_at_the_fermi_level_percent": {"Sn 5p": 63, "La 5d": 12, "Sn 5s": 11, "Sr 4d": 6, "La 4f": 5, "the rest": 4}, "states_at_the_fermi_level_per_eV_per_atom_of_its_element": {"Sr 4d": 0.24, "La 5d": 0.45, "La 4f": 0.2, "Sn 5s": 0.069, "Sn 5p": 0.41}}, "ground_state": {"method": "r²SCAN", "program": "our DFT code", "energy_above_hull_meV_per_atom": 39, "magnetic_order": "none"}, "notes_on_the_results": {"notes": ["Within 1.5 eV of the Fermi level the density of states, per eV and atom and averaged over about 0.1 eV, is highest (0.72) at +0.75 eV. Within 1.5 eV of the Fermi level it is lowest (0.23) at −0.35 eV."]}, "run_times": {"this_property": ["Our DFT code, r²SCAN single point with density of states, 2 runs (8 atoms, 256 k-points, 1,372-point k-mesh for the density of states): 15 to 17 s each on 16 vCPUs (AMD EPYC).", "Of these, the runs added for the analysis of the shells (methods run: r²SCAN) used 4.0 vCPU-minutes.", "Of these, the runs added for the analysis of the Fermi level (methods run: r²SCAN) used 4.5 vCPU-minutes.", "A calculation may also rest on runs that weren't added for it."]}}